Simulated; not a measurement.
{"formula": "V3Ga2Al", "space_group": "Cmmm", "property": "relaxed structure and formation energy", "method": {"name": "r²SCAN", "program": "dft", "known_error": "On magnetic metals in our tests, it missed measured formation enthalpies by 0.08 eV per atom and volumes by 2% on average. Its competing phases and elements may have used any of our builds. Put on one zero, their energies agreed within 0.13 meV per atom in nine of ten, but about one magnetic run in fifty ended in another state."}, "notes": ["A learned potential took the relaxation's first steps, and DFT finished it. No distortion of lower symmetry was looked for, except any that an order of spins or orbitals brings, so the crystal may be unstable against one.", "In our tests the cohesive energies of 22 transition metals missed by 0.4 eV per atom on average, and a compound carries its elements' errors in proportion.", "The states at the Fermi level are averaged over about 0.1 eV.", "A label such as V1 counts that element's sites, in the structure's order.", "The formation energy is relative to bcc V, α-Ga and fcc Al.", "Our list of phases has no other structure of this formula, so none was compared.", "r²SCAN can give a metal moments that are too large, or that the real one lacks, and can choose the wrong order.", "r²SCAN's large moments on V made several metals' volumes over 5% too large in our tests."], "structure": {"cell": {"a": 3.843, "b": 11.618, "c": 3.885}, "sites": [["V", "2a", 0, 0, 0], ["V", "4i", 0, 0.3324, 0], ["Ga", "4j", 0, 0.1656, 0.5], ["Al", "2c", 0.5, 0, 0.5]], "relaxed_in": "r²SCAN", "before_relaxation": {"source": "a calculated one from the Alexandria database", "space_group": "Cmmm", "cell": {"a": 3.722, "b": 11.339, "c": 3.998}, "sites": [["V", "2a", 0, 0, 0], ["V", "4i", 0, 0.3333, 0], ["Ga", "4j", 0, 0.1655, 0.5], ["Al", "2c", 0.5, 0, 0.5]]}}, "values": {"formation_energy_eV_per_atom": -0.309, "energy_above_hull_meV_per_atom": 9, "cohesive_energy_eV_per_atom": 4.19, "band_gap_eV": 0.0, "states_at_fermi_level_per_eV_per_atom": 0.51, "unenhanced_sommerfeld_coefficient_mJ_per_K2_per_mol_of_atoms": 1.21, "density_g_per_cm3": 6.11, "volume_Å3_per_atom": 14.45, "magnetic_order": "antiferromagnetic", "kind_of_order_is_decided_in_this_method": true, "net_moment_μB_per_formula_unit": 0.0, "dimensions_of_bonding": 3, "is_polar": false, "nearest_neighbours_Å": {"V–V": 2.71, "Ga–Al": 2.72, "V–Al": 2.73}, "neighbours": {"V1": "4 Al at 2.73 Å, 4 Ga at 2.73 Å and 4 V at 2.74 Å [cuboctahedron]", "V2": "4 V (2 at 2.71 and 2 at 2.74 Å), 6 Ga (4 at 2.73 and 2 at 2.74 Å) and 2 Al at 2.75 Å [cuboctahedron]", "Ga": "2 Al at 2.72 Å, 8 V (6 at 2.73 and 2 at 2.74 Å) and 2 Ga at 2.75 Å [cuboctahedron]", "Al": "4 Ga at 2.72 Å and 8 V (4 at 2.73 and 4 at 2.75 Å) [cuboctahedron]"}, "shortest_distances_of_other_pairs_Å": {"Al–Al": 3.84}, "lowest_mixture_of_other_formulas": [{"formula": "VGa", "space_group": "P4/mmm", "share_of_atoms": 0.667, "formation_energy_eV_per_atom": -0.301, "structure_is_by_analogy": true}, {"formula": "VAl", "space_group": "P2_1/m", "share_of_atoms": 0.333, "formation_energy_eV_per_atom": -0.351, "structure_is_from": "OQMD"}], "energy_above_that_mixture_meV_per_atom": 9}, "notes_on_the_results": {"notes": ["The hull is built from a list of measured and predicted phases of these elements, in the same method. Most of those were relaxed by a learned potential and then loosely by DFT, which in a few left the potential's cell as it was. Where a further search of such a phase's structure and magnetic order ended lower and lowers the hull, that result counts."]}, "run_times": {"relaxation_and_ground_state": ["The learned potential PET-OMat, first guess at the structure, which DFT may not use (6 atoms): 11 s on 4 vCPUs (AMD EPYC).", "r²SCAN single point, 14 runs: from 7 s (6 atoms, 540 k-points, light settings) to 36 s (6 atoms, 540 k-points, spin-polarised, light settings) on 4 vCPUs (AMD EPYC), summing to 4.2 min.", "r²SCAN single point, 12 runs (12 atoms, spin-polarised): from 6 s (270 k-points, light settings) to 12 s (288 k-points, light settings) on 16 vCPUs (AMD EPYC), summing to 1.8 min.", "r²SCAN relaxation (6 atoms, 480 k-points, 5 steps): 14 s on 4 vCPUs (AMD EPYC).", "r²SCAN relaxation, 4 runs: from 12 s (6 atoms, 1,050 k-points, 4 steps) to 17 s (12 atoms, 288 k-points, spin-polarised, 7 steps) on 16 vCPUs (AMD EPYC), summing to 56 s.", "r²SCAN single point with band energies (12 atoms, 540 k-points, bands at 192 k-points, spin-polarised): 29 s on 16 vCPUs (AMD EPYC).", "Together these used 69 vCPU-minutes."]}}